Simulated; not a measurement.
{"formula": "K4BeBi2", "space_group": "R-3m", "property": "refractive index and optical absorption", "method": {"name": "r²SCAN with spin–orbit coupling, by independent particles, with the shift that would give HSE06's gap without the coupling, and without excitons, local fields or phonons", "program": "dft", "known_error": "In our tests it missed 15 measured gaps of compounds of Tl, Pb or Bi by 0.4 eV on average, mostly too low, and eight refractive indices were 4% too high."}, "notes": ["Each transition is smeared by 0.1 eV, which limits how well an onset is placed.", "The remaining notes are on the crystal's structure and ground state.", "The ground state's two gaps alone don't show whether spin–orbit coupling has inverted the bands.", "Without spin–orbit coupling, the gap in r²SCAN+rVV10 of a compound of Pb, Bi or Po can be far wider than the real one, as it is in PbTe and Bi₂Te₃.", "With spin–orbit coupling a gap in r²SCAN+rVV10 is usually too narrow, unless the bands are inverted, so it needn't be nearer the real one than the gap without."], "caution": "Some of these results are doubtful; see the notes after them.", "structure": {"cell": {"a": 5.975, "c": 28.169}, "sites": [["K", "6c", 0, 0, 0.2087], ["K", "6c", 0, 0, 0.3718], ["Be", "3a", 0, 0, 0], ["Bi", "6c", 0, 0, 0.0829]], "relaxed_in": "r²SCAN+rVV10", "starting_structure": "a guess, made by putting other elements into another crystal's structure, and relaxing or resizing it with learned potentials"}, "values": {"refractive_index_at_long_wavelengths": 2.45, "electronic_permittivity": 6.02, "refractive_index_at_589_nm": 2.91, "refractive_index_at_589_nm_by_polarisation": {"across c": 2.65, "along c": 3.38}, "birefringence_at_long_wavelengths": 0.519, "birefringence_at_589_nm": 0.731, "abbe_number": null, "onset_of_direct_absorption_at_1_per_μm_eV": 1.49, "onset_above_band_gap_eV": 0.84, "onset_of_direct_absorption_at_10_per_μm_eV": 1.86, "direct_absorption_at_589_nm_per_μm": 12, "efficiency_of_an_ideal_solar_cell_0.5_μm_thick_by_direct_absorption_percent": 11.7}, "ground_state": {"method": "r²SCAN+rVV10", "program": "dft", "energy_above_hull_meV_per_atom": 42, "magnetic_order": "none"}, "notes_on_the_results": {"notes": ["Every transition is moved up by 0.09 eV, which without the coupling would make the least direct gap 1.11 eV, as in HSE06. The coupling narrows r²SCAN's least direct gap by 0.45 eV, to 0.56 eV, which the shift makes 0.66 eV. It narrows r²SCAN's band gap by 0.45 eV, and the same change turns the 1.11 eV in HSE06 into 0.66 eV.", "Direct absorption that is under 1 per μm, but can still matter in a thick piece, begins at the least direct gap of 0.66 eV. The absorption at 589 nm is rough: near that height above the edge, a sum on this k-mesh without the coupling is up to 50% off the converged absorption. The absorption that is given below without the coupling is the converged one.", "The polarisations' onsets lie close together: their spread, from where one reaches 1 per μm to where all do, is 0.05 eV.", "Up to 8 eV, the mean ε₂, smoothed by 0.1 eV, has peaks of 11 at 2.8 eV and 5.0 at 4.8 eV.", "Light of 589 nm lies above the direct gap, so the index there is the real part of a complex one, which we haven't tested and which can change fast with the wavelength. The mean index rises by 0.2830 from 656 to 486 nm, for an Abbe number of 6.8, which doesn't count, since the crystal absorbs at or near those wavelengths.", "Sunlight (AM1.5G) offers 61.1 mA/cm² above the band gap of 0.66 eV, of which a film 500 nm thick on a mirror, with no reflection at its front, absorbs 34.6. With only the radiative loss of a perfect absorber with that gap, a film's efficiency would be 11.7%.", "Without the coupling, by the same functional and shift, absorption would reach 1 per μm at 1.80 eV, which is 0.69 eV above its band gap of 1.11 eV; the spread between polarisations would be 0.25 eV; at 589 nm the absorption would be 4.3 per μm and the index 3.09; a film's efficiency would be 17.1%.", "The remaining notes are on the crystal's structure and ground state.", "Another structure of this formula, one built by analogy with a form of K₄ZnBi₂, in space group C222_1, lies 5 meV per atom below the crystal."]}, "run_times": {"this_property": ["r²SCAN single point, 2 runs (7 atoms): 7 s (32 k-points) and 11 s (196 k-points) on 4 vCPUs (Intel Xeon).", "r²SCAN single point with band energies, 2 runs (7 atoms, 32 k-points): 7 s (bands at 9 k-points) and 12 s (bands at 39 k-points) on 4 vCPUs (Intel Xeon).", "HSE06 single point with band energies (7 atoms, 64 k-points, bands at 2 k-points): 28 s on 16 vCPUs (Intel Xeon).", "r²SCAN+SOC single point with band energies (7 atoms, 32 k-points, with a search for the band edges over many further k-points): 10 s on 16 vCPUs (Intel Xeon).", "r²SCAN+SOC ground state and band symmetries (7 atoms, 6×6×6 k-mesh): 32 s on 16 vCPUs (Intel Xeon).", "r²SCAN+SOC single point with independent-particle optics (7 atoms, 196 k-points, 5,292-point k-mesh for the optics, 166 bands): 7.8 min on 16 vCPUs (Intel Xeon).", "r²SCAN single point with independent-particle optics (7 atoms, 196 k-points, 5,292-point k-mesh for the optics, 83 bands): 46 s on 16 vCPUs (Intel Xeon).", "r²SCAN single point with independent-particle optics (7 atoms, 64 k-points, 83 bands, k·p interpolation between the k-points): 32 s on 4 vCPUs (Intel Xeon).", "Together these used 2.7 vCPU-hours."]}}